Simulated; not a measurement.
{"formula": "Sr2CaTe3", "space_group": "P-3m1", "property": "band gap", "method": {"name": "HSE06, without phonons or spin–orbit coupling, but for the values that name the coupling", "program": "dft", "known_error": "In our tests on 150 semiconductors to which it gave 1 to 4 eV, HSE06 missed the measured gap by 0.3 eV on average, and was up to about 1 eV too narrow in ionic ones."}, "notes": ["The change that spin–orbit coupling makes to the gap is from HSE06 made self-consistent with it.", "In our tests on 16 gaps under 4 eV, HSE06 with the coupling was 0.2 eV narrower than measured on average, and it can be 1 eV narrower in an ionic crystal."], "values": {"band_gap_eV": 2.37, "gap_type": "indirect", "valence_top_at": "Γ", "conduction_bottom_at": "M", "least_direct_gap_eV": 3.31, "least_direct_gap_at": "M", "band_gap_with_spin_orbit_eV": 2.07, "least_direct_gap_with_spin_orbit_eV": 3.06}, "structure": {"cell": {"a": 4.637, "c": 11.369}, "sites": [["Sr", "2d", "1/3", "2/3", 0.3283], ["Ca", "1a", 0, 0, 0], ["Te", "1b", 0, 0, 0.5], ["Te", "2d", "1/3", "2/3", 0.8442]], "relaxed_in": "r²SCAN+rVV10", "starting_structure": "a calculated one from the Open Quantum Materials Database"}, "ground_state": {"method": "r²SCAN+rVV10", "program": "dft", "energy_above_hull_meV_per_atom": 6, "band_gap_eV": 2.0, "band_gap_with_spin_orbit_eV": 1.73, "magnetic_order": "none"}, "run_times": {"this_property": ["HSE06 single point with band energies (6 atoms, 50 k-points, bands at 1 k-point): 15 s on 16 vCPUs (AMD EPYC).", "HSE06 single point (6 atoms, 36 k-points): 9 s on 16 vCPUs (AMD EPYC).", "HSE06+SOC single point (6 atoms, 36 k-points): 34 s on 16 vCPUs (AMD EPYC).", "Together these used 15 vCPU-minutes."]}}